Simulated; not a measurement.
{"formula": "BaCa2Ag", "space_group": "Cmcm", "property": "orbital make-up of the electronic states", "method": {"name": "r²SCAN, with Löwdin's projections of the states", "program": "our DFT code", "known_error": "In our tests on 61 crystals, our DFT code and VASP agreed within 0.05 eV on a centre and 1 point on a share nine times in ten, but another choice of orbitals often changes a share by 10 to 60% of itself, and typically moves a centre by 0.1 eV, or by 0.3 for an early metal's d and 0.7 for a metal's p."}, "notes": ["Our DFT code projects the states on free atoms' orbitals, made orthogonal by Löwdin's method, and our own script averages over energy, so counts and shares are approximate.", "A shell's centre is the mean energy of the middle 80% of its filled states, over all its element's atoms, and its marks are the means around their 10% and 90% points. Its count includes its share of the bonds, so a formally empty shell has one too.", "Energies are from the Fermi level, and states are counted down to −12 eV, or −17 for Ba 5p. A shell may have gaps between its marks, so its centre is a mean and needn't be a level. Weight in a distant band can pull a mark far out, and the centre too.", "Densities of states are of both spins, and are converged to about 5%, except beside narrow peaks and in dips. Those at the Fermi level are averaged over about 0.1 eV, so beside a steep edge they take in its tail.", "The rest of the states lies in shells that aren't named, such as most elements' outer s, or in no orbital, as between the atoms. Most metals' empty p shells aren't projected on, so their neighbours' counts and shares take in part of that weight.", "The empty d shells of Ba and Ca are projected on for the shares, and not for the counts.", "The d shells of Ba and Ca are wide enough to take in part of the neighbours' states, so their weight at the Fermi level can be too high.", "These states are calculated without spin–orbit coupling, which would split Ba 5p."], "caution": "The crystal's structure or ground state is in some doubt; see the notes after the results.", "values": {"filled_shells": {"Ba 5p": {"electrons_per_atom": 6.0, "centre_eV": -14.44, "lower_mark_eV": -14.5, "upper_mark_eV": -14.4}, "Ag 4d": {"electrons_per_atom": 9.9, "centre_eV": -4.98, "lower_mark_eV": -5.1, "upper_mark_eV": -4.9}}, "states_at_the_fermi_level_per_eV_per_atom": 0.9, "mean_states_per_eV_per_atom_in_ranges_from_the_fermi_level": {"−1.5 to 0 eV": 0.57, "−0.3 to 0 eV": 0.72, "0 to 0.3 eV": 1.14, "0 to 1.5 eV": 1.38}, "shares_at_the_fermi_level_percent": {"Ca 3d": 34, "Ba 5d": 33, "Ag 4d": 1, "the rest": 32}, "states_at_the_fermi_level_per_eV_per_atom_of_its_element": {"Ba 5d": 1.2, "Ca 3d": 0.61, "Ag 4d": 0.029}}, "structure": {"cell": {"a": 4.652, "b": 13.132, "c": 10.234}, "sites": [["Ba", "4c", 0, 0.0617, 0.25], ["Ca", "8f", 0, 0.3482, 0.0627], ["Ag", "4c", 0, 0.7635, 0.25]], "relaxed_in": "r²SCAN", "starting_structure": "a calculated one from the Alexandria database"}, "ground_state": {"method": "r²SCAN", "program": "our DFT code", "energy_above_hull_meV_per_atom": 34, "magnetic_order": "ferromagnetic", "kind_of_order_is_decided_in_this_method": false}, "notes_on_the_results": {"notes": ["Within 1.5 eV of the Fermi level the density of states, per eV and atom and averaged over about 0.1 eV, is highest (1.71) at +0.75 eV. Within 1.5 eV of the Fermi level it is lowest (0.35) at −1.25 eV.", "The remaining notes are on the crystal's structure and ground state.", "The magnetic order is undecided, since no order with opposed spins was tried. DFT often gives a metal weak moments that the real one lacks, so this one's may not be real."]}, "run_times": {"this_property": ["Our DFT code, r²SCAN single point with density of states, 2 runs (8 atoms, 256 k-points, 1,575-point k-mesh for the density of states, spin-polarised): 1.8 to 2.0 min each on 16 vCPUs (AMD EPYC).", "Of these, the runs added for the analysis of the shells (methods run: r²SCAN) used 29 vCPU-minutes.", "Of these, the runs added for the analysis of the Fermi level (methods run: r²SCAN) used 32 vCPU-minutes.", "A calculation may also rest on runs that weren't added for it."]}}